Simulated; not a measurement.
{"formula": "C22H20Ag2F6N4O6S2", "space_group": "P-1", "property": "electric field gradients and quadrupole couplings", "method": {"name": "r²SCAN+rVV10", "program": "dft", "known_error": "In our tests on 74 crystals, 83 quadrupole couplings of various elements lay typically 10% from the measured ones, and within 25% four times in five, though small ones can be far off."}, "notes": ["The gradients are for atoms at rest. Vzz is the tensor's principal value of largest size. A coupling is the size of eQVzz/h, for the isotope's tabulated quadrupole moment Q (Stone, IAEA, INDC(NDS)-0833, 2021). A site's number counts its element's sites in the structure's order.", "Our tests had no ²H, and no ¹⁴N in a molecule. Where water or a CH₃, NH₃ or NH₄ group turns, a measured coupling is an average, and can be far smaller.", "The remaining notes are on the crystal's structure and ground state.", "r²SCAN+rVV10 puts Cu's and Ag's filled d levels too high, so such a compound's gap is typically 0.6 to 1.1 eV too narrow, and can close."], "structure": {"cell": {"a": 7.692, "b": 8.94, "c": 10.012, "alpha": 76.92, "beta": 84.91, "gamma": 69.18}, "sites": [["Ag", "2i", 0.1168, 0.1476, 0.3836], ["C", "2i", 0.1497, 0.3203, 0.9664], ["C", "2i", 0.1974, 0.5479, 0.8039], ["C", "2i", 0.2154, 0.181, 0.0679], ["C", "2i", 0.2299, 0.5679, 0.3554], ["C", "2i", 0.2691, 0.4053, 0.9078], ["C", "2i", 0.3985, 0.1253, 0.1136], ["C", "2i", 0.4543, 0.3485, 0.95], ["C", "2i", 0.4576, 0.8903, 0.6124], ["C", "2i", 0.4645, 0.9758, 0.2261], ["C", "2i", 0.4826, 0.7911, 0.9477], ["C", "2i", 0.4839, 0.8594, 0.4688], ["O", "2i", 0.0804, 0.8642, 0.4021], ["O", "2i", 0.1131, 0.2523, 0.691], ["O", "2i", 0.1255, 0.8313, 0.1637], ["N", "2i", 0.1295, 0.665, 0.722], ["N", "2i", 0.4277, 0.0154, 0.3654], ["H", "2i", 0.009, 0.3615, 0.9298], ["H", "2i", 0.126, 0.1108, 0.1092], ["H", "2i", 0.3103, 0.9585, 0.6309], ["H", "2i", 0.3378, 0.8375, 0.9175], ["H", "2i", 0.3701, 0.2106, 0.5493], ["H", "2i", 0.3864, 0.0888, 0.7851], ["H", "2i", 0.3898, 0.8939, 0.2213], ["H", "2i", 0.3981, 0.7898, 0.4558], ["H", "2i", 0.4525, 0.5883, 0.0978], ["H", "2i", 0.5028, 0.2263, 0.3142], ["S", "2i", 0.0612, 0.7765, 0.2998], ["F", "2i", 0.1882, 0.4979, 0.4797], ["F", "2i", 0.2267, 0.4753, 0.2668], ["F", "2i", 0.4049, 0.5665, 0.357]], "relaxed_in": "r²SCAN+rVV10", "starting_structure": "a measured one from the Crystallography Open Database"}, "values": {"sites": {"Ag": {"Vzz_1e21_V_per_m2": -15.6, "asymmetry": 0.5}, "C1": {"Vzz_1e21_V_per_m2": 3.22, "asymmetry": 0.32}, "C2": {"Vzz_1e21_V_per_m2": -3.88, "asymmetry": 0.12}, "C3": {"Vzz_1e21_V_per_m2": 3.15, "asymmetry": 0.03}, "C4": {"Vzz_1e21_V_per_m2": -4.04, "asymmetry": 0.08}, "C5": {"Vzz_1e21_V_per_m2": -2.04, "asymmetry": 0.09}, "C6": {"Vzz_1e21_V_per_m2": 3.31, "asymmetry": 0.22}, "C7": {"Vzz_1e21_V_per_m2": 3.07, "asymmetry": 0.28}, "C8": {"Vzz_1e21_V_per_m2": 2.58, "asymmetry": 0.24}, "C9": {"Vzz_1e21_V_per_m2": 2.95, "asymmetry": 0.55}, "C10": {"Vzz_1e21_V_per_m2": 2.91, "asymmetry": 0.07}, "C11": {"Vzz_1e21_V_per_m2": 2.9, "asymmetry": 0.38}, "O1": {"Vzz_1e21_V_per_m2": 12.2, "asymmetry": 0.19, "isotope": "17O", "quadrupole_coupling_size_MHz": 7.55, "highest_NQR_line_MHz": 2.25}, "O2": {"Vzz_1e21_V_per_m2": 11.4, "asymmetry": 0.31, "isotope": "17O", "quadrupole_coupling_size_MHz": 7.07, "highest_NQR_line_MHz": 2.08}, "O3": {"Vzz_1e21_V_per_m2": 11.5, "asymmetry": 0.3, "isotope": "17O", "quadrupole_coupling_size_MHz": 7.11, "highest_NQR_line_MHz": 2.09}, "N1": {"Vzz_1e21_V_per_m2": -5.91, "asymmetry": 0.26, "Vzz_axis": "towards a neighbouring C", "isotope": "14N", "quadrupole_coupling_size_MHz": 2.92, "highest_NQR_line_MHz": 2.38}, "N2": {"Vzz_1e21_V_per_m2": -7.11, "asymmetry": 0.12, "Vzz_axis": "at 70° to its shortest bond (to C)", "isotope": "14N", "quadrupole_coupling_size_MHz": 3.51, "highest_NQR_line_MHz": 2.74}, "H1": {"Vzz_1e21_V_per_m2": 2.88, "asymmetry": 0.06, "isotope": "2H", "quadrupole_coupling_size_MHz": 0.199, "highest_NQR_line_MHz": 0.152}, "H2": {"Vzz_1e21_V_per_m2": 2.78, "asymmetry": 0.07, "isotope": "2H", "quadrupole_coupling_size_MHz": 0.192, "highest_NQR_line_MHz": 0.147}, "H3": {"Vzz_1e21_V_per_m2": 2.55, "asymmetry": 0.04, "isotope": "2H", "quadrupole_coupling_size_MHz": 0.176, "highest_NQR_line_MHz": 0.134}, "H4": {"Vzz_1e21_V_per_m2": 2.83, "asymmetry": 0.07, "isotope": "2H", "quadrupole_coupling_size_MHz": 0.196, "highest_NQR_line_MHz": 0.15}, "H5": {"Vzz_1e21_V_per_m2": 2.54, "asymmetry": 0.06, "isotope": "2H", "quadrupole_coupling_size_MHz": 0.175, "highest_NQR_line_MHz": 0.134}, "H6": {"Vzz_1e21_V_per_m2": 2.54, "asymmetry": 0.04, "isotope": "2H", "quadrupole_coupling_size_MHz": 0.176, "highest_NQR_line_MHz": 0.134}, "H7": {"Vzz_1e21_V_per_m2": 2.64, "asymmetry": 0.06, "isotope": "2H", "quadrupole_coupling_size_MHz": 0.183, "highest_NQR_line_MHz": 0.139}, "H8": {"Vzz_1e21_V_per_m2": 2.73, "asymmetry": 0.07, "isotope": "2H", "quadrupole_coupling_size_MHz": 0.189, "highest_NQR_line_MHz": 0.145}, "H9": {"Vzz_1e21_V_per_m2": 2.89, "asymmetry": 0.06, "isotope": "2H", "quadrupole_coupling_size_MHz": 0.2, "highest_NQR_line_MHz": 0.153}, "H10": {"Vzz_1e21_V_per_m2": 2.73, "asymmetry": 0.05, "isotope": "2H", "quadrupole_coupling_size_MHz": 0.189, "highest_NQR_line_MHz": 0.144}, "S": {"Vzz_1e21_V_per_m2": 2.74, "asymmetry": 0.76, "isotope": "33S", "quadrupole_coupling_size_MHz": 4.6, "highest_NQR_line_MHz": 2.51}, "F1": {"Vzz_1e21_V_per_m2": 27.3, "asymmetry": 0.02}, "F2": {"Vzz_1e21_V_per_m2": 27.0, "asymmetry": 0.01}, "F3": {"Vzz_1e21_V_per_m2": 27.1, "asymmetry": 0.02}}}, "ground_state": {"method": "r²SCAN+rVV10", "program": "dft", "energy_above_hull_meV_per_atom": 322, "magnetic_order": "none"}, "notes_on_the_results": {"notes": ["By Löwdin's projections, N1's p orbital along the axis of Vzz holds 1.47 electrons, and the two across it 1.17 each on average; N2's p orbital along the axis of Vzz holds 1.59 electrons, and the two across it 1.16 each on average. These counts move charge from anions to cations, so they compare only between sites with like neighbours, and to about 0.03 electron. In our tests such counts followed large changes of a gradient, but not always those of about 10%.", "The remaining notes are on the crystal's structure and ground state.", "Its volume ends 5% smaller than in the measured structure from which it began. The calculation leaves out thermal and zero-point expansion."]}, "run_times": {"this_property": ["r²SCAN+rVV10 single point with electric field gradients (62 atoms, 75 k-points): 54 s on 16 vCPUs (Intel Xeon).", "r²SCAN+rVV10 single point (62 atoms, 75 k-points): 51 s on 16 vCPUs (AMD EPYC).", "Together these used 28 vCPU-minutes."]}}